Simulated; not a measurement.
{"formula": "NiPdSe3", "space_group": "P2_1/m", "property": "orbital make-up of the electronic states", "method": {"name": "r²SCAN, with Löwdin's projections of the states", "program": "our DFT code", "known_error": "In our tests on 61 crystals, our DFT code and VASP agreed within 0.05 eV on a centre and 1 point on a share nine times in ten, but another choice of orbitals often changes a share by 10 to 60% of itself, and typically moves a centre by 0.1 eV, or by 0.3 for an early metal's d and 0.7 for a metal's p."}, "notes": ["Our DFT code projects the states on free atoms' orbitals, made orthogonal by Löwdin's method, and our own script averages over energy, so counts and shares are approximate.", "A shell's centre is the mean energy of the middle 80% of its filled states, over all its element's atoms, and its marks are the means around their 10% and 90% points. Its count includes its share of the bonds, so a formally empty shell has one too.", "Energies are from the Fermi level, and states are counted down to −12 eV, or −17 for Se 4p. A shell may have gaps between its marks, so its centre is a mean and needn't be a level. Weight in a distant band can pull a mark far out, and the centre too.", "Densities of states are of both spins, and are converged to about 5%, except beside narrow peaks and in dips. Those at the Fermi level are averaged over about 0.1 eV, so beside a steep edge they take in its tail.", "The rest of the states lies in shells that aren't named, such as most elements' outer s, or in no orbital, as between the atoms. Most metals' empty p shells aren't projected on, so their neighbours' counts and shares take in part of that weight.", "These states are calculated without spin–orbit coupling, which would split Se 4p."], "structure": {"cell": {"a": 6.747, "b": 3.668, "c": 8.454, "beta": 99.68}, "sites": [["Ni", "2e", 0.0937, 0.25, 0.115], ["Pd", "2e", 0.4034, 0.25, 0.6856], ["Se", "2e", 0.352, 0.25, 0.339], ["Se", "2e", 0.7557, 0.25, 0.9883], ["Se", "2e", 0.8371, 0.25, 0.2942]], "relaxed_in": "r²SCAN", "starting_structure": "a calculated one from the Alexandria database"}, "values": {"filled_shells": {"Ni 3d": {"electrons_per_atom": 8.8, "centre_eV": -2.18, "lower_mark_eV": -4.3, "upper_mark_eV": -0.9}, "Pd 4d": {"electrons_per_atom": 9.0, "centre_eV": -3.0, "lower_mark_eV": -5.1, "upper_mark_eV": -1.4}, "Se 4p": {"electrons_per_atom": 4.3, "centre_eV": -3.95, "lower_mark_eV": -6.2, "upper_mark_eV": -1.0}}, "states_at_the_fermi_level_per_eV_per_atom": 0.41, "mean_states_per_eV_per_atom_in_ranges_from_the_fermi_level": {"−1.5 to 0 eV": 0.79, "−0.3 to 0 eV": 0.36, "0 to 0.3 eV": 0.48, "0 to 1.5 eV": 0.47}, "shares_at_the_fermi_level_percent": {"Se 4p": 53, "Ni 3d": 31, "Pd 4d": 11, "the rest": 5}, "states_at_the_fermi_level_per_eV_per_atom_of_its_element": {"Ni 3d": 0.64, "Pd 4d": 0.23, "Se 4p": 0.36}}, "ground_state": {"method": "r²SCAN", "program": "our DFT code", "energy_above_hull_meV_per_atom": 124, "magnetic_order": "none"}, "notes_on_the_results": {"notes": ["Within 1.5 eV of the Fermi level the density of states, per eV and atom and averaged over about 0.1 eV, is highest (1.32) at the lower end of that range. Within 1.5 eV of the Fermi level it is lowest (0.33) at +0.85 eV."]}, "run_times": {"this_property": ["Our DFT code, r²SCAN single point with density of states (10 atoms, 300 k-points, 1,440-point k-mesh for the density of states): 48 s on 16 vCPUs (Intel Xeon)."]}}